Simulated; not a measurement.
{"formula": "NiS2", "space_group": "Pa-3", "property": "electric field gradients and quadrupole couplings", "method": {"name": "r²SCAN", "program": "our DFT code", "known_error": "In our tests on 74 crystals, none a known magnet or with a U, 83 quadrupole couplings lay typically 10% from the measured ones, but small ones can be far off, and in four salts with nearly degenerate d orbitals Fe's Mössbauer splittings were mostly 1.6 to 3 times too large."}, "notes": ["The gradients are for atoms at rest. Vzz is the tensor's principal value of largest size. A coupling is the size of eQVzz/h, for the isotope's tabulated quadrupole moment Q (Stone, IAEA, INDC(NDS)-0833, 2021).", "The gradient at Ni is less sure than the known error says. In our repeats of gradients over 0.3 × 10²¹ V/m² that passed our other checks, our DFT code's and VASP's sizes differed by over a quarter at 17 of 48 sites of Ni and 12 of 44 of Ir, against 4% of all others.", "The remaining notes are on the crystal's structure and ground state.", "r²SCAN's large moments can open a gap in a chalcogenide or pnictide of Fe, Co or Ni that is really a metal, as FeSe is, though a real gap may also be over twice as wide.", "r²SCAN can choose the wrong magnetic order, or give one to a crystal that really has none."], "caution": "The crystal's structure or ground state is in some doubt; see the notes after the results.", "values": {"sites": {"Ni": {"Vzz_1e21_V_per_m2": -2.01, "asymmetry": 0.32, "isotope": "61Ni", "quadrupole_coupling_size_MHz": 7.85, "highest_NQR_line_MHz": 3.99}, "S": {"Vzz_1e21_V_per_m2": 20.5, "asymmetry": 0.0, "Vzz_axis": "along ⟨111⟩ (towards a neighbouring S)", "isotope": "33S", "quadrupole_coupling_size_MHz": 34.4, "highest_NQR_line_MHz": 17.2}}}, "structure": {"cell": {"a": 5.695}, "sites": [["Ni", "4a", 0, 0, 0], ["S", "8c", 0.3953, 0.3953, 0.3953]], "relaxed_in": "r²SCAN", "starting_structure": "a measured one from the Crystallography Open Database"}, "ground_state": {"method": "r²SCAN", "program": "our DFT code", "energy_above_hull_meV_per_atom": 0, "magnetic_order": "antiferromagnetic"}, "notes_on_the_results": {"notes": ["Among the atoms of S, Vzz lies along 4 different directions.", "By Löwdin's projections, S's p orbital along the axis of Vzz holds 1.10 electrons, and the two across it 1.69 each on average. These counts move charge from anions to cations, so they compare only between sites with like neighbours, and to about 0.03 electron. In our tests such counts followed large changes of a gradient, but not always those of about 10%.", "The gradients are those of the magnetic state, whose order, uneven filling of the orbitals or slight distortion can give a site a gradient or an asymmetry that the structure's symmetry forbids. Where it makes a site's atoms differ, the largest is given. Vzz runs from −2.01 to −0.66 at Ni. An NQR line leaves out the hyperfine field of that order, which would split it.", "The remaining notes are on the crystal's structure and ground state.", "Learned potentials relaxed some other structures of this formula and put them higher, and DFT didn't calculate them, so one may still be lower."]}, "run_times": {"this_property": ["Our DFT code, r²SCAN single point with electric field gradients (24 atoms, 6×6×6 k-mesh, spin-polarised): 32 s on 16 vCPUs (AMD EPYC).", "Our DFT code, r²SCAN single point (24 atoms, 6×6×6 k-mesh, spin-polarised): 37 s on 16 vCPUs (AMD EPYC).", "Together these used 18 vCPU-minutes."]}}